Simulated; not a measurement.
{"formula": "Ni2Cu3Ga8", "space_group": "Cmmm", "property": "optical response and colour of a metal", "method": {"name": "r²SCAN", "program": "dft", "known_error": "In our tests on 21 metals, its reflectance near 633 nm missed the measured one by 4 percentage points in the median, but by 19 to 28 in copper, TiN and AuAl₂, and in an earlier test by 38 in VN."}, "notes": ["The spectrum is that of independent particles, without local fields or spin–orbit coupling. The free electrons' damping isn't calculated, but taken as 0.1 eV. The transitions between bands are smeared by 0.1 eV, and their lifetimes, which would smooth peaks and dips, are left out.", "A reflectance is a flat surface's at normal incidence, and the colour is that of its mirror reflection in daylight. They and ε are means over polarisations. The film is free-standing and has that mean ε, and the sunlight is AM1.5G. The sphere is far smaller than the wavelength, and a value for a range is a mean over photon energy. The dip is the lowest clear local minimum from 390 to 750 nm, and its place is only rough.", "r²SCAN puts the filled d bands of Cu too high, so any transitions from them begin too low, in a true metal by some tenths of an eV.", "The lowest plasmon is taken as the first energy at which ε₁ rises through zero with an ε₂ under 2, or under 5 if that zero is sharp. The strongest peak of energy loss can lie far higher. Over 8 eV ε₁ often grazes zero, so the plasmon can be many eV wide, and another zero could have counted. Its energy hasn't been tested against measurement."], "values": {"unscreened_plasma_energy_of_free_electrons_eV": 7.52, "least_unscreened_plasma_energy_over_polarisations_eV": 7.32, "polarisation_of_plasmon_and_onset": "none, as they are those of the mean ε", "lowest_plasmon_eV": 14.84, "interband_onset_eV": null, "reflectance_percent": {"450 nm": 65, "550 nm": 59, "633 nm": 53, "650 nm": 52}, "permittivity_at_633_nm": {"ε1": -0.41, "ε2": 19}, "dip_in_reflectance": {"wavelength_nm": 670, "reflectance_percent": 52}, "interband_ε2": {"0.5 eV": 87, "0.75 eV": 31, "1 eV": 15, "1.25 eV": 10, "1.5 eV": 9.6, "2 eV": 19, "3 eV": 15, "5 eV": 7.8}, "plasmonic_quality_−ε1/ε2_at_633_nm": 0.02, "colour_CIELAB": {"L*": 81, "a*": -3, "b*": -5, "C*": 6}, "sunlight_absorbed_by_an_opaque_piece_percent": 28, "daylight_through_a_10_nm_film_percent": 18, "width_of_hyperbolic_range_eV": 0.0, "absorption_of_a_small_sphere_in_water_um2_per_um3": {"400 to 700 nm": 13, "700 to 1350 nm": 5.0}, "mean_interband_ε2_from_800_to_2500_nm": 24}, "structure": {"cell": {"a": 8.053, "b": 11.64, "c": 4.021}, "sites": [["Ni", "4i", 0, 0.2508, 0], ["Cu", "2a", 0, 0, 0], ["Cu", "4h", 0.2439, 0, 0.5], ["Ga", "4j", 0, 0.1409, 0.5], ["Ga", "4j", 0, 0.3752, 0.5], ["Ga", "8p", 0.2427, 0.3666, 0]], "relaxed_in": "r²SCAN", "starting_structure": "a calculated one from the Alexandria database"}, "ground_state": {"method": "r²SCAN", "program": "dft", "energy_above_hull_meV_per_atom": 30, "magnetic_order": "none"}, "notes_on_the_results": {"notes": ["The free electrons' plasma energy is 7.52 eV (7.5 along a, 7.3 along b and 7.7 along c). With the transitions between bands, the lowest plasmon lies at 14.84 eV, where the mean ε₁ rises through zero and ε₂, with the free electrons' part, is 0.52.", "Up to 8 eV, the mean ε₂ of the transitions between bands has a local peak of 24 at 2.3 eV. It is already over 1 at 0.3 eV, the lowest energy that is looked at, so no onset is given. A clear window, in which it stays under 1 just above the plasmon, is looked for only where the plasmon lies under 5 eV.", "At 633 nm, by axis, ε is 0.42 + 18i along a, −2.5 + 22i along b and 0.84 + 18i along c. Depending on the polarisation, it reflects 51% along a, 57% along b and 51% along c, a contrast of 6 points.", "Between 0.5 and 5 eV, a small sphere of it in water absorbs with its most prominent peak at 1.72 eV, where its cross-section for each volume is 14 μm² per μm³ and ε is −5.4 + 12i for the polarisation that absorbs most. By 5 eV that cross-section has risen further, to 68. The sphere's plasmon needs ε₁ near −3.5 and a small ε₂.", "From 1.91 eV to 2.23 eV, ε₁ is negative for one polarisation and positive for another. But to count as hyperbolic it has to be larger in size than ε₂ in both, and no such range is 0.05 eV wide. Within that stretch it comes nearest at 2.12 eV, where ε is 1.8 + 22i along a, −4.1 + 23i along b and 0.38 + 23i along c."]}, "run_times": {"this_property": ["r²SCAN single point with independent-particle optics (13 atoms, 324 k-points, 169 bands, k·p interpolation between the k-points): 4.7 min on 4 vCPUs (AMD EPYC)."]}}